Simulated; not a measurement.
{"formula": "Ta2PdSe2S4", "space_group": "C2/m", "property": "band gap", "method": {"name": "HSE06, without phonons or spin–orbit coupling, but for the values that name the coupling", "program": "dft", "known_error": "In our tests HSE06 closed several narrow gaps, of up to 0.3 eV, and an optical one of 0.75 eV. A zero can also be false where the real crystal has a lower symmetry."}, "notes": ["The calculation keeps the crystal's symmetry, so it could miss a gap that needs orbitals or charges to order, or atoms to pair."], "caution": "The crystal's structure or ground state is in some doubt; see the notes after the results.", "values": {"band_gap_eV": 0.0, "band_gap_with_spin_orbit_eV": 0.0}, "structure": {"cell": {"a": 12.172, "b": 3.294, "c": 10.13, "beta": 115.32}, "sites": [["Pd", "2a", 0, 0, 0], ["Ta", "4i", 0.3229, 0, 0.7157], ["Se", "4i", 0.3447, 0, 0.4576], ["S", "4i", 0.0118, 0, 0.2375], ["S", "4i", 0.212, 0, 0.1239]], "relaxed_in": "r²SCAN+rVV10", "starting_structure": "a calculated one from the Open Quantum Materials Database"}, "ground_state": {"method": "r²SCAN+rVV10", "program": "dft", "energy_above_hull_meV_per_atom": 21, "band_gap_eV": 0.0, "band_gap_with_spin_orbit_eV": 0.0, "magnetic_order": "none"}, "notes_on_the_results": {"notes": ["The valence and conduction bands overlap, by at least 0.42 eV.", "When HSE06 is made self-consistent with spin–orbit coupling, any gap is still under 0.05 eV.", "The remaining notes are on the crystal's structure and ground state.", "The crystal lies 21 meV per atom above another structure of this formula, one from OQMD in space group C2/m too but with its atoms arranged differently."]}, "run_times": {"this_property": ["HSE06 single point with band energies (9 atoms, 108 k-points, bands at 13 k-points): 21 s on 16 vCPUs (AMD EPYC).", "HSE06 single point (9 atoms, 108 k-points): 19 s on 16 vCPUs (AMD EPYC).", "HSE06+SOC single point with band energies (9 atoms, 108 k-points, bands at 3 k-points): 95 s on 32 vCPUs (AMD EPYC).", "Together these used 61 vCPU-minutes."]}}